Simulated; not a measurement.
{"formula": "Cs2CoBr4", "space_group": "P2_1/m", "property": "band gap", "method": {"name": "HSE06, without phonons or spin–orbit coupling", "program": "dft", "known_error": "In our tests on 44 magnetic insulators of 3d metals, HSE06 missed the measured gap, mostly an edge of absorption, by 0.7 eV on average, and was usually too wide."}, "notes": ["Whether the gap is direct is judged in the zone of the magnetic cell, which is twice as large as the crystal's primitive cell and folds its bands.", "Excitations within a partly filled d shell can absorb light far below this gap.", "The remaining notes are on the crystal's structure and ground state.", "r²SCAN+U+rVV10 can choose the wrong magnetic order, or give one to a crystal that really has none."], "caution": "The crystal's structure or ground state is in some doubt; see the notes after the results.", "values": {"band_gap_eV": 4.24, "gap_type": "indirect, but nearly direct", "least_direct_gap_eV": 4.26, "sizes_of_the_largest_moments_within_atomic_spheres_μB": {"Co": 2.6}}, "structure": {"cell": {"a": 7.17, "b": 7.525, "c": 10.252, "beta": 110.59}, "sites": [["Cs", "2e", 0.159, 0.25, 0.3979], ["Cs", "2e", 0.3026, 0.25, 0.9706], ["Co", "2e", 0.6721, 0.25, 0.7712], ["Br", "2e", 0.8363, 0.25, 0.0252], ["Br", "2e", 0.9041, 0.25, 0.6493], ["Br", "4f", 0.4582, -0.0057, 0.7086]], "relaxed_in": "r²SCAN+U+rVV10 (U = 2.3 eV on Co)", "starting_structure": "a calculated one from the Alexandria database"}, "ground_state": {"method": "r²SCAN+U+rVV10", "program": "dft", "energy_above_hull_meV_per_atom": 6, "band_gap_eV": 3.28, "magnetic_order": "antiferromagnetic"}, "notes_on_the_results": {"notes": ["The remaining notes are on the crystal's structure and ground state.", "The crystal lies 6 meV per atom above another structure of this formula, one from the Materials Project in space group Pnma."]}, "run_times": {"this_property": ["HSE06 single point with band energies (28 atoms, 9 k-points, bands at 7 k-points, spin-polarised): 41 s on 32 vCPUs (AMD EPYC)."]}}